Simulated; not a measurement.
{"formula": "La3Mg2Pd4", "space_group": "C2/m", "property": "electric field gradients and quadrupole couplings", "method": {"name": "r²SCAN", "program": "our DFT code", "known_error": "In our tests on 74 crystals, 83 quadrupole couplings of various elements lay typically 10% from the measured ones, and within 25% four times in five, though small ones can be far off."}, "notes": ["The gradients are for atoms at rest. Vzz is the tensor's principal value of largest size. A coupling is the size of eQVzz/h, for the isotope's tabulated quadrupole moment Q (Stone, IAEA, INDC(NDS)-0833, 2021). A site's number counts its element's sites in the structure's order."], "caution": "Some of these results are doubtful; see the notes after them.", "values": {"sites": {"La1": {"Vzz_1e21_V_per_m2": -7.66, "asymmetry": 0.79, "Vzz_axis": "along a (towards a neighbouring Pd)", "isotope": "139La", "quadrupole_coupling_size_MHz": 38.2, "highest_NQR_line_MHz": 7.64}, "La2": {"Vzz_1e21_V_per_m2": -3.45, "asymmetry": 0.9, "Vzz_axis": "along b", "isotope": "139La", "quadrupole_coupling_size_MHz": 17.2, "highest_NQR_line_MHz": 3.36}, "Mg": {"Vzz_1e21_V_per_m2": 2.5, "asymmetry": 0.09, "isotope": "25Mg", "quadrupole_coupling_size_MHz": 12.0, "highest_NQR_line_MHz": 3.61}, "Pd1": {"Vzz_1e21_V_per_m2": -10.5, "asymmetry": 0.97, "isotope": "105Pd", "quadrupole_coupling_size_MHz": 168, "highest_NQR_line_MHz": 44.7}, "Pd2": {"Vzz_1e21_V_per_m2": 7.27, "asymmetry": 0.09, "isotope": "105Pd", "quadrupole_coupling_size_MHz": 116, "highest_NQR_line_MHz": 34.8}}}, "structure": {"cell": {"a": 10.404, "b": 4.458, "c": 9.167, "beta": 95.64}, "sites": [["La", "2a", 0, 0, 0], ["La", "4i", 0.3751, 0, 0.6164], ["Mg", "4i", 0.3213, 0, 0.2082], ["Pd", "4i", 0.0861, 0, 0.6337], ["Pd", "4i", 0.2863, 0, 0.9103]], "relaxed_in": "r²SCAN", "starting_structure": "a calculated one from the Alexandria database"}, "ground_state": {"method": "r²SCAN", "program": "our DFT code", "energy_above_hull_meV_per_atom": 42, "magnetic_order": "none"}, "notes_on_the_results": {"notes": ["The gradient at Pd1 and Pd2 is what is left of large parts that cancel. In our repeats of gradients over 0.3 × 10²¹ V/m² that passed our other checks, our DFT code's and VASP's sizes differed by over a quarter at 3 of 36 sites of Pd and 12 of 55 of Pt.", "At Mg, Pd1 and Pd2, a coarser mesh of k-points may change the gradient by up to a quarter, or by 0.04 × 10²¹ V/m² where it is small.", "Where the asymmetry is near 1, Vzz's sign and axis say little."]}, "run_times": {"this_property": ["Our DFT code, r²SCAN single point with electric field gradients, 2 runs (9 atoms): 23 s (960 k-points) and 42 s (1,944 k-points) on 16 vCPUs (AMD EPYC)."]}}